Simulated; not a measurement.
{"formula": "BaZn2Si2O7", "space_group": "Cmcm", "property": "spin–orbit splittings at the band edges", "method": {"name": "r²SCAN with spin–orbit coupling", "program": "dft", "known_error": "In our tests on 11 semiconductors with no atom heavier than tellurium, r²SCAN's split-off energies were typically 5% under the measured ones (in Carrier and Wei, arXiv:cond-mat/0403409), while its gaps are usually too narrow, and its spin splittings have had only one test against measurement (Sakano et al., arXiv:1205.3005)."}, "notes": ["The bands, and so the gap, were made self-consistent with spin–orbit coupling, with no atom moved.", "The crystal has an inversion, which with time reversal keeps every level twofold, so no band's spins are split.", "Coordinates of k are in the reciprocal axes of the conventional cell.", "The remaining notes are on the crystal's structure and ground state.", "The gap in r²SCAN is typically 20 to 30% too narrow, by our tests."], "values": {"r²SCAN_gap_without_the_coupling_eV": 4.02, "r²SCAN_gap_with_the_coupling_eV": 4.02, "valence_top_at": "zone-boundary point k = (1, 0, 0)", "conduction_bottom_at": "Γ", "valence_spin_splitting_meV": 0, "valence_spin_splitting_coefficient_α_eV_Å": 0, "conduction_spin_splitting_meV": 0, "conduction_spin_splitting_coefficient_α_eV_Å": 0}, "structure": {"cell": {"a": 12.962, "b": 7.843, "c": 6.621}, "sites": [["Ba", "4c", 0, 0.2331, 0.25], ["Zn", "8e", 0.2747, 0, 0], ["Si", "8g", 0.1188, 0.796, 0.25], ["O", "4c", 0, 0.8807, 0.25], ["O", "8g", 0.1928, 0.9662, 0.25], ["O", "16h", 0.1318, 0.3104, 0.5444]], "relaxed_in": "r²SCAN", "starting_structure": "a calculated one from the Materials Project"}, "ground_state": {"method": "r²SCAN", "program": "dft", "energy_above_hull_meV_per_atom": 0, "magnetic_order": "none"}, "notes_on_the_results": {"notes": ["Without the coupling, neither edge is a threefold level that lies clear of the other bands, so no split-off energy is given."]}, "run_times": {"this_property": ["r²SCAN+SOC single point with band energies (24 atoms, 36 k-points, with a search for the band edges over many further k-points): 21 s on 16 vCPUs (AMD EPYC)."]}}